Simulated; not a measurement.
{"formula": "VAu6Zn", "space_group": "P4/mmm", "property": "magnetocrystalline anisotropy and orbital moments", "method": {"name": "r²SCAN with spin–orbit coupling, in the projected form, by second variation, summed by tetrahedra", "program": "dft", "known_error": "On 20 ferromagnetic metals in our tests, given their measured structures and orders, it had the measured easy direction for 16 and the anisotropy constant within a factor of two for 10, but another order can reverse its sign. r²SCAN has no unique form for spins that can tilt. On 60 random magnets with small cells, in the DFT code but with smearing, older PAW data and coarser k-meshes, the spin–orbit part in its multicollinear form, which we trust less, differed from the projected form's by a median of 21%, and had the other sign for 6. In the projected form, second variation came within 10% of self-consistent runs for 56 of the 58 of those that had both."}, "notes": ["In the calculated order, spins are opposed in all of the V–V pairs at 4.10 Å and in none at 5.79 Å. The real crystal's pattern can be another.", "With so heavy an element, second variation can be a third off a self-consistent result.", "The anisotropy is for 0 K, and includes the dipolar energy. We haven't tested the orbital moments against measurements.", "The remaining notes are on the crystal's structure and ground state.", "r²SCAN can give a metal moments that are too large, or that the real one lacks, and can choose the wrong order."], "values": {"anisotropy_constant_MJ_per_m3": 0.23, "anisotropy_energy_meV_per_magnetic_atom": 0.19, "easy_axis": "c", "direction_is_clear_of_the_k_point_error": true, "orbital_moments_μB": {"spins along c": {"V": 0.025}, "spins along [110]": {"V": 0.042}}}, "structure": {"cell": {"a": 4.096, "c": 8.061}, "sites": [["V", "1a", 0, 0, 0], ["Au", "1c", 0.5, 0.5, 0], ["Au", "1d", 0.5, 0.5, 0.5], ["Au", "4i", 0, 0.5, 0.251], ["Zn", "1b", 0, 0, 0.5]], "relaxed_in": "r²SCAN", "starting_structure": "a calculated one from the Alexandria database"}, "ground_state": {"method": "r²SCAN", "program": "dft", "energy_above_hull_meV_per_atom": 75, "magnetic_order": "antiferromagnetic"}, "notes_on_the_results": {"notes": ["Spin–orbit coupling is added to the collinear state by second variation. In r²SCAN the spin moments within atomic spheres are V ±2.68 μB.", "The easy axis is c. Spins at right angles to it, along [110], cost 0.193 meV per magnetic atom more, so K = 0.229 MJ/m³, to within about 0.061 from the k-points and how they are summed.", "In meV per magnetic atom, the energy along [110] less that along c is made of +0.178 from spin–orbit coupling in second variation with smearing, +0.001 from removing the smearing and +0.013 from the dipolar fields between the atoms (without a sample's shape). Half the change in each element's spin–orbit energy is V +0.120, Au −0.366, Zn +0.004. That splits what two elements cause together equally between them, and would add up to the first part if second order were exact. Here the shares add up to −0.242, which is far from it, so they are at best a rough guide to which element causes the anisotropy.", "Orbital moments are means over a site's atoms, projected on orthogonalised (Löwdin) atomic orbitals, in second variation, and positive where parallel to the atom's spin.", "The dipolar part is summed over the spin density of the run without spin–orbit coupling. It leaves out each atom's field on itself, taking an atom to be all the points that lie nearest to it.", "In its projected form, r²SCAN sees the spin density only along the direction that is being tested, so a tilt of the spins away from that direction has no exchange field.", "By the DFT code's own check, second variation's spin–orbit part may be off even in sign, through terms of higher order in the coupling or too coarse a k-mesh.", "The finest k-mesh has 3,969 points. The directions' energies are summed on it by tetrahedra, which have no smearing but converge more slowly with the k-mesh. The density, the spin and orbital moments and the elements' shares have a Gaussian smearing of 0.1 eV. The PAW data and the cutoff, of 462 eV, are the defaults of the DFT code."]}, "run_times": {"this_property": ["r²SCAN single point (16 atoms, 147 k-points, spin-polarised): 31 s on 8 vCPUs (Intel Xeon).", "NumPy and SciPy, dipolar sum over the spin density: 10 s on 8 vCPUs (Intel Xeon).", "r²SCAN single point with force-theorem magnetic anisotropy, continued from the converged state, 2 runs (16 atoms, 147 k-points, spin-polarised): 5.5 min (1,176-point k-mesh for the non-self-consistent bands) and 14 min (3,969-point k-mesh for the non-self-consistent bands) on 8 vCPUs (Intel Xeon).", "Together these used 2.6 vCPU-hours."]}}